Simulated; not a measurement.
{"film": "amorphous InGaZnO₄ of low density (5.53 g/cm³)", "defect": "one added H", "method": "Plane-wave PAW DFT in VASP 6.6.1, with the potentials In_d, Ga_d_GW, Zn, O and H, at 450 eV, in a periodic amorphous cell of about 72 metal atoms, made self-consistent at the one k-point (¼, ¼, ¼). Each run begins with a rough one in PBEsol, which in a charged cell gives a BRMIX warning, as it starts from neutral atoms. Every run is a single point at a structure that r²SCAN relaxed in our DFT code, in a cell that a learned potential had quenched. A defect's structure is a minimum from a search about one site. It needn't be the lowest there, nor its charge the stable one. The cell has one defect for about 100 O, and a uniform background cancels any charge. Its O are matched to the perfect film's by the least movement, which also names any vacant site, and a distance from the defect is from the nearest of that site and its H. The O K edge is the absorption of X-rays by one O's 1s electron, in the dipole approximation, as the mean of three polarisations. The cell is made self-consistent, without spin, with a whole 1s electron or half of one taken from that O and from the cell, in the meta-GGA r²SCAN or LAK. With that density held, the empty levels are found at four special k-points. A line's energy is its level, plus the cost in total energy of the whole hole in the same functional, plus one constant for each method, which puts crystalline ZnO's highest peak at 537.6 eV, the median of seven published spectra, which span 1.1 eV. Lines are Gaussians, 1 eV wide at half height, and there are no vibrations or excitations of a second electron. Everything is for 528 to 548 eV. The edge is where the cross-section first reaches 0.25 Mb, the mean energy is weighted by it, and a peak is a maximum that stands out by 3% of the highest. An initial-state shift is the depth of r²SCAN's 1s level with no hole, less the mean in the perfect cell. For that, the levels of the half of the atoms that lie furthest from the defect are aligned with the perfect cell's. The O is the hydroxyl's, or at a vacancy the one within 4 Å whose level the vacancy changes most, up or down. It's compared with the O at the same site of the perfect film. A film's spectrum would be the mean over all its O. The initial-state shifts aren't corrected for the charged defect's periodic images or background. In, Ga and Zn count as bonded to O within 2.65, 2.35 and 2.5 Å, and to H within 2.45, 2.2 and 2.25, and H to O within 1.3.", "film's_making": "The film is modelled by 8 cubic, periodic and stoichiometric cells of 168 atoms, with no surface and no hydrogen of their own. A learned potential cooled each from a melt, at 10 K/ps from 1,900 to 700 K, in a swollen box that it then released, which left it less dense, with wider voids. r²SCAN relaxed the cells to zero pressure, though a cube keeps a shear stress of about 1 GPa, and aged them: it put a vacancy (neutral, and +2) or a proton at each O, or a hydride beside each metal atom, relaxed, undid that and relaxed again, and kept any form that was over 0.04 eV lower with no O–O or metal–metal bond. A wider search can still find lower ones. A sputtered or ALD film isn't made so, and its structure may differ.", "known_errors": "At three sites in r²SCAN with a whole hole, a 3×3×3 mesh in place of the four k-points changed the cross-section by 1% on average, and moved the edge and peaks by at most 0.1 eV, though a faint peak can come or go. No larger cell was tried, and no second code has repeated a spectrum.", "lab_check": "Six measured peaks of crystalline β-Ga₂O₃, In₂O₃ and Mg(OH)₂ were compared with our nearest ones. On the scale that we had fixed beforehand, from the highest peaks of ZnO and MgO, r²SCAN's with a whole hole were 1.0 eV off on average, or 30% of the peaks' spacing, which misses our bar of 15%. That matched different peaks of MgO, so after seeing the spectra we set the scale here on ZnO alone. On it the miss is 0.5 eV (15%) with a whole hole in either functional, which is no fresh test. Half a hole does as well on the oxides, but gives no separate first peak in the hydroxide. The heights weren't checked, and we found no measured spectrum of a film like these or of a defect.", "series": "O K edges: added H atoms in amorphous InGaZnO₄ of low density (5.53 g/cm³)", "cell": {"name": "cell 3, site 93", "atoms_with_no_defect": "In24 Ga24 Zn24 O96", "side_Å": 13.13, "film's_density_g/cm³": 5.53}, "charge": "+1", "hydrogen_is": "a hydroxyl", "atoms_within_4_Å_of_the_defect_or_described_below,_by_their_numbers_in_this_cell,_xyz_in_Å": "H 168: 0.00 0.00 0.00; O 93: -0.28 -0.84 0.44; O 156: 0.62 1.11 -1.05; Zn 50: 1.12 -2.04 0.74; Zn 62: -1.79 -1.65 -0.45; Zn 59: 2.41 0.13 -1.16; O 139: -1.50 -1.02 -2.43; O 114: 2.88 -0.84 0.48; In 7: 0.17 0.46 -3.11; O 136: -3.22 -0.26 -0.23; Ga 33: 0.83 2.87 -1.54; O 163: 1.85 -0.96 -2.77; In 21: -2.80 0.67 -2.12; O 154: -1.70 0.24 3.19; In 0: -3.17 0.09 1.82; O 132: 0.21 -2.51 2.81; O 142: -1.86 -3.41 0.45; O 105: 0.93 -3.58 -1.33", "about_this_form": ["The film doesn't go back once this defect is undone, so its changes include a lasting rearrangement."], "O": "atom 93", "is": "a hydroxyl's O", "neighbours_(and_how_many_O_each_metal_has)": "Zn at 1.87 Å (4 O), Zn at 1.93 Å (4 O); H at 0.989 Å", "from_the_defect_Å": 0.99, "in_the_perfect_film": "Zn at 1.84 Å (4 O), Zn at 1.87 Å (4 O), In at 2.11 Å (5 O)", "moved_from_there_Å": 1.68, "initial-state_shift_in_r²SCAN_eV": -0.04, "of_which_the_change_from_the_perfect_film_eV": 0.27, "absorption_in_the_perfect_film": {"cross-section_in_Mb_at_every_0.5_eV_from_528_eV": {"r²SCAN, whole hole": "0.00 0.00 0.00 0.00 0.01 0.03 0.09 0.24 0.45 0.64 0.80 0.80 0.73 0.70 0.65 0.67 0.81 0.94 0.93 0.75 0.59 0.60 0.64 0.52 0.42 0.40 0.36 0.33 0.35 0.38 0.41 0.40 0.41 0.44 0.42 0.40 0.42 0.47 0.47 0.45 0.44", "r²SCAN, half a hole": "0.00 0.00 0.00 0.00 0.02 0.06 0.15 0.26 0.40 0.60 0.78 0.82 0.80 0.71 0.65 0.74 0.92 1.08 1.06 0.87 0.80 0.88 0.81 0.64 0.56 0.49 0.44 0.42 0.44 0.48 0.47 0.47 0.50 0.50 0.46 0.46 0.50 0.52 0.52 0.52 0.47", "LAK, whole hole": "0.00 0.00 0.00 0.00 0.01 0.05 0.13 0.29 0.48 0.66 0.78 0.74 0.70 0.68 0.64 0.67 0.81 0.90 0.87 0.71 0.57 0.59 0.61 0.48 0.41 0.40 0.35 0.33 0.34 0.37 0.40 0.38 0.40 0.42 0.39 0.38 0.42 0.48 0.47 0.44 0.42"}, "peaks_in_eV_(and_Mb)": {"r²SCAN, whole hole": "533.2 (0.82), 536.7 (0.96), 538.9 (0.64), 544.5 (0.44), 546.7 (0.48)", "r²SCAN, half a hole": "533.5 (0.82), 536.7 (1.10), 538.6 (0.88), 544.2 (0.51), 547.2 (0.52)", "LAK, whole hole": "533.1 (0.78), 536.6 (0.90), 538.8 (0.62), 544.4 (0.42), 546.6 (0.48)"}, "edge_eV": {"r²SCAN, whole hole": 531.53, "r²SCAN, half a hole": 531.44, "LAK, whole hole": 531.38}, "mean_energy_eV": {"r²SCAN, whole hole": 538.71, "r²SCAN, half a hole": 538.89, "LAK, whole hole": 538.64}}, "absorption_with_the_defect": {"cross-section_in_Mb_at_every_0.5_eV_from_528_eV": {"r²SCAN, whole hole": "0.00 0.00 0.00 0.00 0.00 0.00 0.00 0.02 0.05 0.12 0.25 0.37 0.44 0.49 0.59 0.69 0.69 0.64 0.56 0.64 0.93 1.26 1.48 1.37 1.07 0.92 0.81 0.67 0.61 0.57 0.50 0.46 0.43 0.41 0.38 0.36 0.38 0.39 0.40 0.40 0.40", "r²SCAN, half a hole": "0.00 0.00 0.00 0.00 0.00 0.00 0.02 0.04 0.08 0.15 0.23 0.29 0.36 0.48 0.60 0.64 0.65 0.58 0.50 0.52 0.58 0.64 0.78 1.10 1.25 1.29 1.31 1.19 1.02 0.88 0.80 0.73 0.65 0.58 0.53 0.51 0.51 0.52 0.50 0.49 0.46", "LAK, whole hole": "0.00 0.00 0.00 0.00 0.00 0.00 0.00 0.02 0.05 0.13 0.26 0.39 0.45 0.50 0.59 0.69 0.67 0.62 0.56 0.68 0.98 1.23 1.38 1.27 1.01 0.88 0.82 0.70 0.60 0.55 0.47 0.43 0.42 0.41 0.37 0.35 0.37 0.39 0.39 0.39 0.39"}, "peaks_in_eV_(and_Mb)": {"r²SCAN, whole hole": "535.7 (0.70), 539.1 (1.49)", "r²SCAN, half a hole": "535.9 (0.65), 540.9 (1.32)", "LAK, whole hole": "535.6 (0.69), 539.1 (1.38)"}, "edge_eV": {"r²SCAN, whole hole": 533.01, "r²SCAN, half a hole": 533.17, "LAK, whole hole": 532.96}, "mean_energy_eV": {"r²SCAN, whole hole": 539.83, "r²SCAN, half a hole": 540.56, "LAK, whole hole": 539.78}}, "change_from_the_perfect_film_eV": {"edge": {"r²SCAN, whole hole": 1.48, "r²SCAN, half a hole": 1.73, "LAK, whole hole": 1.58}, "mean energy": {"r²SCAN, whole hole": 1.11, "r²SCAN, half a hole": 1.67, "LAK, whole hole": 1.14}}, "run_times": ["r²SCAN ground state, with core levels and field gradients, in VASP, 2 runs (168 to 169 atoms): 726 to 896 s each on 16 vCPUs (AMD EPYC, Intel Xeon).", "r²SCAN single point with a core hole, and its absorption at that density, in VASP, 2 runs (168 to 169 atoms): 2,340 to 2,867 s each on 16 vCPUs (AMD EPYC).", "r²SCAN single point with half a core hole, and its absorption at that density, in VASP, 2 runs (168 to 169 atoms): 1,561 to 2,535 s each on 16 vCPUs (AMD EPYC).", "LAK single point with a core hole, and its absorption at that density, in VASP, 2 runs (168 to 169 atoms): 1,822 to 2,477 s each on 16 vCPUs (AMD EPYC, Intel Xeon).", "LAK ground state, with core levels and field gradients, in VASP, 2 runs (168 to 169 atoms): 662 to 978 s each on 16 vCPUs (AMD EPYC)."]}